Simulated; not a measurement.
{"formula": "CeRh2", "space_group": "Fd-3m", "property": "Bader charges", "method": {"name": "r²SCAN, with Bader's analysis of the density", "program": "our DFT code", "known_error": "In our tests on over 100 crystals, our DFT code's and VASP's mean charges of an element differed by 0.01 e in the median, and by about 0.3 e at most, in perchlorates, where our DFT code's match a calculation with all the electrons."}, "notes": ["A Bader charge is not an oxidation state: in a salt it's usually smaller, and in an alloy it also counts how the atoms share the space.", "Our own script averages the atoms' charges, and gives any maximum of the density on a bond between two like atoms of a non-metal or metalloid to those atoms.", "Electrons between the atoms, as in an electride, count as an atom's unless the density has a maximum there.", "The remaining notes are on the crystal's structure and ground state.", "A real form can lie above another if it is made at high pressure or temperature. DFT can also misrank two forms, as r²SCAN puts rutile above anatase, and hcp Co above bcc.", "r²SCAN leaves the 4f electron of trivalent Ce at the Fermi level, which can make an insulator a metal. A partly filled 4f shell has several states in r²SCAN, and a calculation can end in one that is up to 0.1 eV per atom above the lowest.", "r²SCAN can give a metal moments that are too large, or that the real one lacks, and can choose the wrong order."], "caution": "The crystal's structure or ground state is in some doubt; see the notes after the results.", "values": {"mean_charges_e": {"Ce": 1.34, "Rh": -0.67}, "mean_basin_volumes_Å3": {"Ce": 18.6, "Rh": 17.7}}, "structure": {"origin_choice": 2, "cell": {"a": 7.559}, "sites": [["Ce", "8a", 0.125, 0.125, 0.125], ["Rh", "16d", 0.5, 0.5, 0.5]], "relaxed_in": "r²SCAN", "starting_structure": "a calculated one from the Materials Project"}, "ground_state": {"method": "r²SCAN", "program": "our DFT code", "energy_above_hull_meV_per_atom": 19, "magnetic_order": "ferromagnetic"}, "notes_on_the_results": {"notes": ["The remaining notes are on the crystal's structure and ground state.", "The crystal lies 19 meV per atom above another structure of this formula, one from our own calculations in space group I4/mmm."]}, "run_times": {"this_property": ["Our DFT code, r²SCAN single point with Bader charges (6 atoms, 1,024 k-points, spin-polarised): 2.5 min on 4 vCPUs (AMD EPYC)."]}}